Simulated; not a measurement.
{"material": "amorphous SiO₂/largely crystalline HfO₂ with an oxide layer of 50% W and 50% Zr, at 10.9×10¹⁴ cations/cm²", "family": "thinner and thicker dipole layers between amorphous silica and largely crystalline hafnia", "design": {"dopant": "Zr", "codopant": "W", "share": 50, "cations": 12}, "added_cations_1e14_per_cm2": {"W": 5.44, "Zr": 5.44}, "method": "Learned potentials made this structure. NEP89 quenched the two films, and PET-MAD relaxed them, and then, with every mass set to 25 u, melted the middle of the stack at 5000 K, held it at 3200 K for 4.5 ps, cooled it to 1400 K in 9 ps and then to 100 K, and relaxed it. r²SCAN at 500 eV (PAW, Γ point, dipole correction) then relaxed it for up to 12 steps, towards 0.12 eV/Å. Atoms tagged 0 stayed where the potentials put them, and those tagged 2 moved as one body. The undoped stacks' and crystalline oxides' values were calculated beforehand in the DFT code, with the same PAW files. A threshold shift is the vacuum step of a blank, which is the same stack with a layer of HfO₂, less this stack's. The blank's layer has as many cations as this one. What HSE06 adds to the blank is taken from a blank with eight. No cell was tested for whether bonds still join the silica to the hafnia.", "check_against_measurements": "At this dose the method failed its check. With La, Al and Y, mean shifts from the blank were 0.37 V off, where predicting no shift gives 0.29, though the three came out in the measured order. From the stack with no layer, which wasn't the check's zero, they were 0.20 V off. The measured values were interpolated or scaled from other doses, and the other elements and quantities are unchecked at this one. No measured shift was compared for W. No measured shift was compared for Zr.", "limits": "There is no silicon channel, gate metal or fixed charge, and the layer was put at the interface by hand. The potentials have no explicit long-range electrostatics. PET-MAD's energies favour large dipoles more than r²SCAN's do, so it probably exaggerates differences between layers. The slab's free faces can set its gap. The melt's height is fixed by an assumed volume for each oxide, which the added thickness mostly repeats.", "note": "This is one small glass. Its step scatters from glass to glass by 0.6 to 1.2 V, depending on the layer, so only the mean of many is a prediction. A state's shares are as the DFT code divides it among the atoms, and another division would give other shares.", "zero_of_the_shifts": "The blank only adds HfO₂ to HfO₂, which should shift nothing, yet its vacuum step lies 0.41 ± 0.05 V from that of the stack with no layer, for an unknown cause. So the zero of these shifts is unsure by about that much, and those from the blank were mostly more negative than the measured ones. This layer's mean shift is negative from the blank and positive from the stack with no layer, so the calculation doesn't show which way it moves a threshold.", "threshold_shift_of_all_cells_V": {"mean": -0.16, "standard_error": 0.068, "cells": 128, "mean_from_the_stack_with_no_layer": 0.25}, "r2SCAN": {"vacuum_step_hafnia_less_silica_eV": -1.115, "slab_gap_eV": 2.788, "highest_filled_state_shares": {"O": 0.94, "Si": 0.0, "Hf": 0.05, "Zr": 0.0, "W": 0.0}, "lowest_empty_state_shares": {"O": 0.4, "Si": 0.01, "Hf": 0.01, "Zr": 0.02, "W": 0.56}, "threshold_shift_V": -0.435, "largest_force_left_eV_per_angstrom": 0.916, "dopants": {"W": {"effective_coordination_number": 4.06, "oxygen_bond_angstrom": 1.797, "share_of_its_oxygens_on_Si": 0.17, "share_of_its_oxygens_on_Hf": 0.29}, "Zr": {"effective_coordination_number": 5.28, "oxygen_bond_angstrom": 2.091, "share_of_its_oxygens_on_Si": 0.19, "share_of_its_oxygens_on_Hf": 0.44}}, "Si_O_Si_bridges": 42, "oxygens_on_one_Si": 11, "O_O_bonds": 0}, "structure_from_the_learned_potentials": {"cell_angstrom": [10.5, 10.5, 32.0], "elements": "O Si Si O O O Si O O O O Si O Si Si O Si Si O O O Si Si O O O O O O O O O Si O O O Si Si O O O Si O O O O Si O Si O Si O O O O Si O O Si Si O O Si Si O O Si O Si O O O Hf O O Hf O O Hf O O O Hf Hf Hf O O Hf O O Hf O O Hf O O O Hf O O O O O O Hf Hf O O O O O O O O O O O Hf Hf O O O O O O Hf Hf O O Hf O O Hf Hf Hf O O O O Hf O Hf Hf Hf O O O Zr O O O O W O O W O O O O O O O O O Zr O Zr W O Zr O Zr O Zr O O W O O O O O W W O", "tags": "110111100111101011111011101101111001010000000011000001100111110010010000122122112221122122111222111111122111211212221221112122122211222221111221111111111111111111111111111111111111111111", "positions_angstrom": [[1.495, 2.503, 9.747], [1.802, 8.089, 9.628], [0.545, 3.571, 9.041], [9.44, 1.329, 13.477], [0.141, 4.591, 10.276], [7.601, 2.974, 12.384], [6.063, 10.31, 11.913], [4.433, 6.752, 5.454], [5.133, 9.379, 5.95], [8.821, 9.417, 10.655], [4.88, 5.513, 9.701], [0.594, 4.81, 11.839], [7.494, 0.477, 15.359], [8.955, 9.348, 7.09], [9.16, 6.361, 13.544], [5.259, 4.156, 5.51], [2.462, 6.958, 13.229], [9.393, 7.902, 10.877], [1.724, 8.208, 13.931], [3.276, 1.707, 7.206], [2.812, 0.045, 18.901], [8.358, 6.497, 8.344], [4.147, 8.851, 11.636], [6.251, 1.196, 11.049], [1.96, 1.002, 12.078], [4.256, 7.725, 7.891], [8.723, 6.766, 9.914], [3.823, 7.527, 12.534], [6.817, 6.023, 8.268], [7.316, 10.198, 12.972], [9.764, 5.079, 12.741], [9.172, 7.573, 12.448], [3.989, 0.972, 8.326], [9.848, 2.943, 8.067], [9.446, 10.3, 8.304], [5.7, 8.941, 11.007], [4.066, 5.213, 5.888], [1.875, 1.118, 10.474], [5.896, 3.523, 7.92], [5.955, 1.586, 5.995], [10.474, 4.151, 5.777], [6.244, 3.152, 6.374], [1.408, 8.662, 8.127], [2.59, 8.597, 5.887], [10.284, 9.016, 6.165], [8.441, 7.936, 7.664], [7.376, 2.384, 10.87], [0.572, 0.199, 10.15], [6.064, 0.06, 6.608], [7.864, 3.404, 6.188], [1.165, 8.214, 6.594], [2.559, 4.74, 5.44], [1.379, 4.453, 7.944], [8.694, 1.572, 10.293], [0.668, 8.847, 19.517], [1.242, 4.994, 6.392], [0.971, 6.608, 6.423], [2.489, 6.624, 9.441], [8.508, 0.125, 14.036], [9.481, 0.183, 9.856], [3.352, 0.769, 9.789], [6.955, 3.774, 10.087], [9.262, 3.897, 6.852], [3.867, 6.323, 8.681], [2.919, 8.894, 10.542], [5.434, 0.229, 8.108], [4.122, 8.143, 6.293], [0.462, 7.923, 10.492], [6.134, 4.733, 8.982], [9.126, 5.378, 7.494], [7.634, 10.082, 6.451], [3.843, 5.244, 7.487], [3.71, 2.107, 21.049], [5.411, 7.601, 24.743], [5.41, 10.324, 24.55], [1.797, 10.16, 22.493], [8.911, 7.6, 24.742], [7.163, 5.114, 26.504], [7.077, 7.504, 21.25], [0.61, 0.023, 17.61], [8.913, 10.324, 24.55], [0.16, 2.674, 26.554], [8.911, 3.821, 26.131], [0.201, 2.215, 21.217], [5.592, 10.295, 22.396], [3.66, 5.115, 26.504], [8.909, 2.35, 24.742], [9.866, 6.71, 17.057], [3.66, 7.923, 26.556], [7.16, 2.673, 26.56], [8.869, 10.182, 22.308], [0.057, 1.01, 22.908], [9.439, 4.502, 17.258], [8.912, 9.07, 26.133], [0.162, 7.922, 26.556], [0.162, 10.365, 26.507], [3.328, 5.175, 18.958], [3.764, 7.232, 20.938], [0.979, 7.993, 16.906], [0.086, 8.968, 22.323], [7.212, 3.753, 22.34], [9.387, 0.775, 20.566], [6.996, 3.596, 18.42], [0.16, 5.115, 26.504], [1.912, 3.82, 26.131], [8.793, 4.866, 22.506], [3.619, 6.154, 22.789], [7.112, 6.257, 22.939], [7.161, 10.363, 26.507], [5.252, 0.937, 20.868], [3.671, 0.75, 22.885], [8.913, 5.074, 24.547], [5.279, 8.608, 21.207], [1.912, 10.323, 24.55], [5.412, 5.075, 24.548], [5.412, 2.35, 24.744], [7.243, 0.919, 22.895], [5.412, 3.821, 26.131], [7.16, 6.486, 25.031], [8.79, 6.236, 21.021], [1.77, 3.581, 20.746], [0.198, 6.255, 22.85], [1.912, 2.349, 24.742], [7.284, 8.947, 22.634], [3.661, 2.674, 26.557], [3.661, 1.234, 25.032], [1.896, 4.868, 22.449], [7.162, 7.922, 26.558], [1.91, 5.074, 24.548], [1.911, 9.07, 26.132], [1.851, 1.066, 21.036], [1.785, 6.199, 20.845], [0.16, 6.485, 25.03], [5.412, 9.071, 26.133], [0.16, 1.234, 25.031], [1.911, 7.601, 24.74], [3.661, 10.364, 26.508], [5.832, 8.636, 16.494], [0.009, 3.702, 22.566], [10.48, 7.376, 20.97], [8.716, 8.778, 20.516], [7.16, 1.235, 25.033], [3.66, 6.486, 25.03], [5.441, 4.678, 22.374], [1.419, 5.456, 16.904], [3.624, 3.561, 22.582], [5.505, 6.099, 20.924], [0.994, 9.385, 15.376], [6.738, 7.352, 19.048], [5.073, 3.631, 20.554], [3.267, 7.856, 18.971], [1.548, 0.911, 15.177], [2.111, 9.025, 18.248], [9.577, 9.588, 14.656], [5.234, 4.196, 13.592], [6.938, 4.12, 13.704], [3.436, 3.489, 16.389], [4.53, 10.187, 12.578], [0.03, 6.285, 18.978], [5.231, 5.75, 17.275], [1.149, 2.882, 18.098], [1.243, 3.469, 12.38], [1.072, 3.558, 14.92], [7.156, 10.435, 18.25], [7.784, 6.323, 16.604], [0.874, 1.872, 13.503], [9.873, 6.632, 14.957], [4.822, 3.926, 18.643], [2.278, 4.596, 15.624], [9.541, 3.559, 19.966], [1.423, 4.766, 19.069], [1.593, 6.078, 12.18], [9.412, 9.99, 18.791], [7.286, 3.415, 15.228], [2.286, 1.447, 17.428], [9.01, 1.611, 17.866], [8.958, 8.433, 17.623], [6.377, 10.415, 16.691], [2.748, 8.653, 21.822], [4.981, 0.921, 16.756], [2.778, 9.59, 16.587], [2.887, 5.861, 14.436], [3.67, 2.348, 18.826], [8.754, 3.286, 18.342], [6.403, 7.049, 17.37], [7.579, 5.881, 13.73]]}, "structure_after_r2SCAN": {"cell_angstrom": [10.5, 10.5, 32.0], "elements": "O Si Si O O O Si O O O O Si O Si Si O Si Si O O O Si Si O O O O O O O O O Si O O O Si Si O O O Si O O O O Si O Si O Si O O O O Si O O Si Si O O Si Si O O Si O Si O O O Hf O O Hf O O Hf O O O Hf Hf Hf O O Hf O O Hf O O Hf O O O Hf O O O O O O Hf Hf O O O O O O O O O O O Hf Hf O O O O O O Hf Hf O O Hf O O Hf Hf Hf O O O O Hf O Hf Hf Hf O O O Zr O O O O W O O W O O O O O O O O O Zr O Zr W O Zr O Zr O Zr O O W O O O O O W W O", "tags": "110111100111101011111011101101111001010000000011000001100111110010010000122122112221122122111222111111122111211212221221112122122211222221111221111111111111111111111111111111111111111111", "positions_angstrom": [[1.546, 2.535, 9.728], [1.773, 8.067, 9.614], [0.545, 3.571, 9.041], [9.422, 1.174, 13.446], [0.1, 4.59, 10.219], [7.479, 2.86, 12.361], [6.005, 10.275, 11.723], [4.433, 6.752, 5.454], [5.133, 9.379, 5.95], [8.832, 9.419, 10.61], [4.875, 5.504, 9.696], [0.481, 4.691, 11.799], [7.259, 0.359, 15.107], [8.955, 9.348, 7.09], [8.954, 6.295, 13.363], [5.259, 4.156, 5.51], [2.521, 6.763, 13.102], [9.368, 7.904, 10.837], [1.608, 7.933, 13.725], [3.189, 1.466, 7.086], [2.512, -0.457, 18.718], [8.358, 6.497, 8.344], [4.104, 8.815, 11.52], [6.173, 1.179, 10.879], [2.069, 0.979, 12.038], [4.256, 7.725, 7.891], [8.731, 6.742, 9.896], [3.788, 7.444, 12.325], [6.817, 6.023, 8.268], [7.278, 10.149, 12.721], [9.602, 5.071, 12.548], [8.993, 7.564, 12.365], [3.948, 0.894, 8.264], [9.848, 2.943, 8.067], [9.446, 10.3, 8.304], [5.621, 8.924, 10.813], [4.066, 5.213, 5.888], [1.895, 1.137, 10.448], [5.896, 3.523, 7.92], [5.955, 1.586, 5.995], [10.474, 4.151, 5.777], [6.244, 3.152, 6.374], [1.408, 8.662, 8.127], [2.59, 8.597, 5.887], [10.284, 9.016, 6.165], [8.441, 7.936, 7.664], [7.323, 2.35, 10.801], [0.553, 0.26, 10.168], [6.064, 0.06, 6.608], [7.864, 3.404, 6.188], [1.165, 8.214, 6.594], [2.559, 4.74, 5.44], [1.379, 4.453, 7.944], [8.661, 1.576, 10.253], [0.234, 8.333, 19.248], [1.242, 4.994, 6.392], [0.971, 6.608, 6.423], [2.488, 6.616, 9.441], [8.383, 0.015, 13.886], [9.474, 0.202, 9.844], [3.365, 0.8, 9.751], [6.963, 3.783, 10.079], [9.262, 3.897, 6.852], [3.867, 6.323, 8.681], [2.857, 8.946, 10.469], [5.434, 0.229, 8.108], [4.122, 8.143, 6.293], [0.455, 7.885, 10.52], [6.134, 4.733, 8.982], [9.126, 5.378, 7.494], [7.634, 10.082, 6.451], [3.843, 5.244, 7.487], [3.328, 1.247, 20.433], [4.939, 6.767, 24.313], [4.938, 9.49, 24.119], [1.336, 9.373, 22.065], [8.438, 6.766, 24.311], [6.69, 4.28, 26.074], [6.656, 6.736, 20.839], [0.22, -0.426, 17.458], [8.441, 9.49, 24.12], [-0.312, 1.84, 26.124], [8.438, 2.987, 25.701], [-0.234, 1.513, 20.805], [5.101, 9.438, 21.991], [3.187, 4.281, 26.074], [8.436, 1.516, 24.311], [9.452, 6.272, 16.794], [3.188, 7.089, 26.126], [6.688, 1.839, 26.129], [8.38, 9.477, 21.889], [-0.416, 0.258, 22.472], [9.41, 4.087, 16.843], [8.44, 8.236, 25.703], [-0.311, 7.089, 26.126], [-0.311, 9.531, 26.076], [3.043, 4.691, 18.905], [3.282, 6.329, 20.495], [0.548, 7.569, 16.729], [-0.432, 8.249, 22.035], [6.894, 2.968, 21.936], [8.866, 0.191, 20.142], [6.748, 3.38, 18.027], [-0.313, 4.281, 26.074], [1.439, 2.986, 25.7], [8.412, 4.165, 22.075], [3.215, 5.321, 22.327], [6.617, 5.437, 22.476], [6.688, 9.529, 26.076], [4.762, -0.06, 20.363], [3.21, -0.141, 22.447], [8.44, 4.24, 24.116], [4.736, 7.633, 21.021], [1.439, 9.489, 24.119], [4.939, 4.241, 24.118], [4.939, 1.516, 24.314], [6.724, 0.124, 22.463], [4.939, 2.987, 25.701], [6.688, 5.652, 24.6], [8.413, 5.589, 20.608], [1.307, 2.831, 20.246], [-0.27, 5.503, 22.465], [1.439, 1.515, 24.311], [6.844, 8.155, 22.205], [3.188, 1.84, 26.127], [3.188, 0.4, 24.602], [1.507, 3.994, 22.018], [6.689, 7.088, 26.128], [1.438, 4.24, 24.118], [1.439, 8.236, 25.702], [1.373, 0.344, 20.679], [1.287, 5.374, 20.503], [-0.312, 5.651, 24.6], [4.939, 8.237, 25.703], [-0.313, 0.401, 24.601], [1.438, 6.767, 24.31], [3.188, 9.53, 26.077], [5.738, 8.397, 15.979], [-0.404, 2.957, 22.169], [10.158, 6.714, 20.69], [8.312, 8.165, 20.129], [6.688, 0.401, 24.602], [3.188, 5.652, 24.6], [5.09, 3.812, 21.946], [1.75, 4.977, 16.617], [3.174, 2.723, 22.049], [5.149, 5.142, 20.31], [0.663, 8.925, 15.167], [6.284, 7.011, 18.781], [4.892, 2.62, 20.251], [2.861, 7.303, 18.649], [1.298, 0.435, 15.081], [1.73, 8.53, 18.069], [9.302, 9.338, 14.487], [5.121, 3.933, 13.787], [6.841, 3.945, 13.71], [4.158, 3.504, 16.412], [4.517, 10.128, 12.468], [-0.239, 5.773, 18.593], [4.75, 5.913, 16.823], [0.86, 2.388, 17.573], [0.837, 3.258, 12.345], [2.013, 3.082, 14.716], [6.787, 10.098, 17.949], [7.442, 5.737, 16.387], [0.906, 1.669, 13.486], [9.675, 6.525, 14.772], [4.664, 3.591, 18.563], [2.937, 4.384, 15.474], [9.233, 2.986, 19.486], [1.087, 4.166, 18.63], [1.644, 5.774, 12.154], [8.997, 9.435, 18.504], [7.415, 3.222, 15.156], [1.976, 0.886, 17.142], [8.622, 1.249, 17.352], [8.321, 7.913, 17.272], [6.098, 10.184, 16.347], [2.033, 7.774, 21.245], [4.612, 0.565, 16.38], [2.406, 9.103, 16.423], [3.18, 5.828, 14.293], [3.366, 1.94, 18.425], [8.474, 2.914, 17.84], [6.214, 6.862, 17.029], [7.398, 5.73, 13.552]]}, "run_times": ["melt and quench of 2 cells with the learned potential PET-MAD, 64 runs (186 atoms): 4,592 to 6,851 s each on 4 vCPUs (AMD EPYC).", "r²SCAN relaxation, 128 runs (186 atoms): 148 to 1,033 s each on 16 vCPUs (AMD EPYC, Intel Xeon).", "HSE06 single point, 4 runs (186 atoms): 611 to 1,264 s each on 16 vCPUs (AMD EPYC, Intel Xeon)."]}